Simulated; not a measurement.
{"formula": "SeCl4", "space_group": "C2/c", "property": "relaxed structure and ground state", "method": {"name": "SCAN", "program": "VASP 6.6.1", "in_general": "The crystal is relaxed with density functional theory in VASP, a plane-wave PAW code, using SCAN, a meta-GGA functional, with spin. DFT starts from a learned potential's guess (PET-MAD or PET-OMat) where that lies near the starting structure, and from the starting structure too where the guess goes far. A few collinear magnetic orders are tried wherever a moment survives, and the relaxation keeps the starting symmetry unless such an order lowers it. All this is at 0 K, for perfectly ordered crystals, without zero-point energy, spin–orbit coupling, a Hubbard U or long-range dispersion forces. VASP gives the energies, forces and stresses, and our own optimiser moves the atoms and the cell, with the stress corrected for the finite cutoff."}, "values": {"volume_Å3_per_atom": 27.79, "density_g_per_cm3": 2.64, "formation_energy_eV_per_atom": -0.488, "band_gap_eV": 3.2, "least_direct_gap_eV": 3.27, "magnetic_order": "none"}, "structure": {"cell": {"a": 16.591, "b": 10.028, "c": 14.94, "beta": 116.56}, "sites": [["Se", "8f", 0.0014, 0.2327, 0.3896], ["Se", "8f", 0.1387, 0.478, 0.8174], ["Cl", "8f", 0.0004, 0.4939, 0.8714], ["Cl", "8f", 0.0018, 0.0137, 0.3763], ["Cl", "8f", 0.1083, 0.245, 0.067], ["Cl", "8f", 0.1125, 0.247, 0.5406], ["Cl", "8f", 0.1269, 0.2574, 0.8089], ["Cl", "8f", 0.1258, 0.25, 0.3123], ["Cl", "8f", 0.2356, 0.493, 0.7546], ["Cl", "8f", 0.2372, 0.4855, 0.9768]], "relaxed_in": "SCAN", "starting_structure": "a measured one from the Crystallography Open Database", "before_relaxation": {"space_group": "C2/c", "cell": {"a": 16.548, "b": 9.81, "c": 15.029, "beta": 116.95}, "sites": [["Se", "8f", 0.0031, 0.2327, 0.3896], ["Se", "8f", 0.1404, 0.4714, 0.8175], ["Cl", "8f", 0.0012, 0.486, 0.8734], ["Cl", "8f", 0.0019, 0.0126, 0.3757], ["Cl", "8f", 0.1036, 0.2456, 0.0665], ["Cl", "8f", 0.114, 0.2448, 0.5376], ["Cl", "8f", 0.1299, 0.2492, 0.8092], ["Cl", "8f", 0.1309, 0.2475, 0.3143], ["Cl", "8f", 0.2363, 0.4841, 0.7573], ["Cl", "8f", 0.239, 0.4748, 0.9737]]}}, "measured": ["Measured at an unlisted temperature: a = 16.548 Å, b = 9.810 Å, c = 15.029 Å and β = 116.95° (Zeitschrift für Naturforschung B 36, 1516, 1981; COD 7221331). The relaxed volume is 2.2% larger. In the measured cell, the relaxed fractional coordinates put every atom within 0.13 Å of its measured place."], "notes_on_the_results": {"notes": ["Relaxed SeCl₄: space group C2/c, 40 atoms in the primitive cell, 27.79 Å³ per atom, 2.64 g/cm³", "Neighbours: Se1 and Se2 have 6 Cl (3 at 2.19 to 2.22 and 3 at 2.73 to 2.81 Å) [SeCl₃ trigonal pyramid]. Cl1 has 3 Se (1 at 2.74, 1 at 2.75 and 1 at 2.76 Å). Cl2, Cl3, Cl4, Cl5, Cl7 and Cl8 have 1 Se at 2.19 to 2.22 Å. Cl6 has 3 Se (1 at 2.73, 1 at 2.78 and 1 at 2.81 Å).", "The strongest bonds, judged by their lengths, form separate Se₄Cl₁₆ groups, and the shortest contact between those is Cl–Cl at 3.65 Å.", "Formation energy: −0.488 eV per atom, from trigonal Se (space group P3_121) and Cl₂ molecules.", "Magnetism: no moments survive from a start with parallel spins.", "Band gap (SCAN): 3.20 eV, indirect, from a point near k = (0.79, 0, −0.52) to the zone-boundary point k = (0.5, 0.5, 0). The least direct gap is 3.27 eV, at a point near k = (0.33, 0.52, 0). Here k is in the reciprocal axes of the conventional cell."]}, "run_times": {"this_calculation": ["The learned potential PET-MAD, first guess at the structure, which DFT may not use (40 atoms): 12 s on 4 vCPUs (AMD EPYC).", "VASP, SCAN single point (40 atoms, 9 k-points, spin-polarised, light settings): 5.0 min on 16 vCPUs (Intel Xeon).", "The learned potential PET-OMat, finite-difference Hessian to precondition DFT's relaxation, 2 runs (40 atoms): 14 s each on 4 vCPUs (AMD EPYC).", "VASP, SCAN relaxation, 2 runs (40 atoms): 22 min (18 k-points, 5 steps) and 28 min (9 k-points, 12 steps) on 16 vCPUs (AMD EPYC).", "VASP, SCAN single point with band energies (40 atoms, 15 k-points, bands at 189 k-points): 91 min on 16 vCPUs (AMD EPYC).", "Together these used 39 vCPU-hours."]}}